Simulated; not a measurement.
{"formula": "Ag3Au4In", "space_group": "I4/mmm", "property": "Bader charges", "method": {"name": "r²SCAN, with Bader's analysis of the density", "program": "our DFT code", "known_error": "In our tests on over 100 crystals, our DFT code's and VASP's mean charges of an element differed by 0.01 e in the median, and by about 0.3 e at most, in perchlorates, where our DFT code's match a calculation with all the electrons."}, "notes": ["Sites are numbered by element in the order of the structure's list, and are given only where an element's atoms differ by 0.05 e or more.", "A Bader charge is not an oxidation state: in a salt it's usually smaller, and in an alloy it also counts how the atoms share the space.", "Our own script averages the atoms' charges, and gives any maximum of the density on a bond between two like atoms of a non-metal or metalloid to those atoms.", "Electrons between the atoms, as in an electride, count as an atom's unless the density has a maximum there.", "The values leave out spin–orbit coupling."], "structure": {"cell": {"a": 4.187, "c": 16.319}, "sites": [["Ag", "2a", 0, 0, 0], ["Ag", "4e", 0, 0, 0.2483], ["Au", "8g", 0, 0.5, 0.1261], ["In", "2b", 0, 0, 0.5]], "relaxed_in": "r²SCAN", "starting_structure": "a calculated one from the Alexandria database"}, "values": {"mean_charges_e": {"Ag": 0.17, "Au": -0.33, "In": 0.81}, "charges_of_unlike_sites_e": {"Ag1": 0.1, "Ag2": 0.21}, "mean_basin_volumes_Å3": {"Ag": 16.1, "Au": 19.7, "In": 15.9}}, "ground_state": {"method": "r²SCAN", "program": "our DFT code", "energy_above_hull_meV_per_atom": 19, "magnetic_order": "none"}, "run_times": {"this_property": ["Our DFT code, r²SCAN single point with Bader charges (8 atoms, 576 k-points): 16 s on 4 vCPUs (AMD EPYC)."]}}